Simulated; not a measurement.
{"material": "amorphous SiO₂/largely crystalline HfO₂ with an oxide layer of 75% Sm and 25% Ti", "family": "dipole layers between amorphous silica and largely crystalline hafnia", "design": {"dopant": "Ti", "codopant": "Sm", "share": 75}, "added_cations_1e14_per_cm2": {"Sm": 5.44, "Ti": 1.81}, "method": "Learned potentials made this structure. NEP89 quenched the two films, and PET-MAD relaxed them, and then, with every mass set to 25 u, melted the middle of the stack at 5000 K, held it at 3200 K for 4.5 ps, cooled it to 1400 K in 9 ps and then to 100 K, and relaxed it. r²SCAN in our DFT code at 500 eV (PAW, Γ point, dipole correction) then relaxed it for up to 12 steps, towards 0.12 eV/Å. Atoms tagged 0 stayed where the potentials put them, and those tagged 2 moved as one body. The undoped stacks' and crystalline oxides' values were calculated beforehand in our DFT code, with the same PAW files. A threshold shift is the vacuum step of a blank, which is the same stack with a layer of HfO₂, less this stack's. The learned potential is poor for open 4f shells, so it melted Y in place of Sm, and only the DFT relaxation tells the two apart. There Sm is trivalent, with its 4f electrons held in the core, so their levels are left out of the gap.", "check_against_measurements": "This method missed its check: for six elements, differences between mean shifts were 0.32 V off, where 0.25 was allowed and predicting no change gives 0.44. That supports a large change's direction, and not its size. The other quantities are unchecked. No measured shift was compared for Sm. Measured with Ti alone, in other stacks: about +0.25 V for 1 nm of its oxide (Maeng et al., Applied Physics Letters 96, 082905, 2010).", "limits": "There is no silicon channel, gate metal or fixed charge, and the layer was put at the interface by hand. The potentials have no explicit long-range electrostatics. PET-MAD's energies favour large dipoles more than r²SCAN's do, so it probably exaggerates differences between layers. The slab's free faces can set its gap. The melt's height is fixed by an assumed volume for each oxide, which the added thickness mostly repeats.", "note": "This is one small glass. Its step scatters from glass to glass by 0.6 to 1.2 V, depending on the layer, so only the mean of many is a prediction. A state's shares are as our DFT code divides it among the atoms, and another division would give other shares.", "caution": "Some of these results are doubtful; see the notes after them.", "zero_of_the_shifts": "The blank only adds HfO₂ to HfO₂, which should shift nothing, yet its vacuum step lies 0.26 ± 0.05 V from that of the stack with no layer, for an unknown cause. So the zero of these shifts is unsure by about that much, and those from the blank were mostly more negative than the measured ones.", "threshold_shift_of_all_cells_V": {"mean": -0.375, "standard_error": 0.073, "cells": 128, "mean_from_the_stack_with_no_layer": -0.11}, "r2SCAN": {"vacuum_step_hafnia_less_silica_eV": -1.615, "slab_gap_eV": 3.169, "highest_filled_state_shares": {"Si": 0.03, "O": 0.95, "Hf": 0.0, "Ti": 0.0, "Sm": 0.02}, "lowest_empty_state_shares": {"Si": 0.01, "O": 0.29, "Hf": 0.06, "Ti": 0.58, "Sm": 0.06}, "threshold_shift_V": 0.455, "largest_force_left_eV_per_angstrom": 0.065, "dopants": {"Sm": {"effective_coordination_number": 5.85, "oxygen_bond_angstrom": 2.35, "share_of_its_oxygens_on_Si": 0.34, "share_of_its_oxygens_on_Hf": 0.72}, "Ti": {"effective_coordination_number": 4.26, "oxygen_bond_angstrom": 1.849, "share_of_its_oxygens_on_Si": 0.33, "share_of_its_oxygens_on_Hf": 0.56}}, "Si_O_Si_bridges": 42, "oxygens_on_one_Si": 12, "O_O_bonds": 0}, "structure_from_the_learned_potentials": {"cell_angstrom": [10.5, 10.5, 30.0], "elements": "Si Si O O Si O Si O Si Si O O O O O O Si O O Si O O Si O O O O O Si O O O O Si O O Si Si O O Si O Si Si O O Si Si O O O O O O Si O O O O O O O Si O O Si O Si Si O O Si O O O O O O Hf O Hf O O O Hf O O O O O O O Hf O O Hf O O O Hf O Hf Hf Hf Hf O Hf O Hf Hf O Hf O O O O O Hf O O Hf Hf O O Hf Hf O O O O O O O O O Hf Hf O O O Hf O Hf Hf Ti O O O Sm O O O O Sm O O Sm Sm Ti O O O O Sm Sm", "tags": "010100001110000111011110010011111110011000011100010101100011100111101110222111122111211111221222111121221221211221212112212121111211122211211112111111111111111111111", "positions_angstrom": [[4.026, 0.804, 6.408], [7.075, 4.269, 11.256], [7.85, 9.579, 5.562], [6.503, 7.54, 10.349], [6.425, 9.243, 6.32], [7.815, 1.216, 8.776], [9.622, 6.257, 6.238], [5.628, 2.714, 9.056], [6.335, 7.926, 11.949], [0.038, 0.929, 14.365], [0.181, 5.837, 12.526], [0.784, 2.546, 5.717], [5.471, 4.987, 5.769], [0.204, 5.222, 5.537], [9.85, 6.064, 7.856], [4.365, 6.655, 9.189], [6.899, 2.043, 9.761], [1.583, 0.042, 10.149], [6.724, 6.075, 7.83], [5.961, 6.394, 9.297], [10.198, 4.726, 10.076], [3.573, 4.328, 10.307], [9.673, 5.659, 11.314], [9.876, 7.841, 5.89], [8.093, 5.905, 5.728], [5.216, 9.144, 11.908], [2.8, 4.302, 5.657], [1.184, 4.244, 7.73], [9.446, 6.194, 17.454], [6.394, 1.133, 11.006], [1.748, 6.133, 9.306], [2.797, 2.175, 9.158], [6.864, 3.056, 15.915], [4.011, 3.297, 9.128], [6.205, 5.092, 10.215], [3.598, 0.368, 7.942], [8.024, 10.09, 8.686], [3.178, 5.929, 10.092], [5.888, 6.854, 13.095], [4.524, 2.376, 6.252], [1.084, 0.961, 6.021], [5.212, 10.276, 5.936], [9.383, 9.387, 6.132], [9.032, 8.547, 11.204], [8.237, 5.121, 11.975], [10.343, 10.027, 15.194], [1.238, 4.073, 6.118], [2.177, 0.593, 8.73], [4.113, 4.438, 7.909], [4.253, 9.565, 14.221], [6.049, 7.687, 5.921], [3.116, 6.581, 11.542], [2.629, 0.649, 5.54], [8.427, 9.582, 10.136], [5.763, 1.831, 12.318], [6.734, 9.429, 7.922], [9.28, 9.691, 7.737], [1.032, 0.646, 7.608], [7.866, 3.156, 10.399], [0.656, 0.763, 12.836], [3.714, 2.643, 16.383], [10.432, 10.447, 5.439], [4.257, 4.004, 6.352], [7.869, 8.444, 12.361], [8.828, 4.854, 15.101], [1.188, 10.162, 11.722], [10.48, 9.097, 11.712], [0.467, 5.274, 8.75], [4.14, 10.064, 12.703], [2.5, 10.102, 16.259], [4.26, 1.164, 12.404], [6.55, 6.152, 6.235], [5.496, 9.862, 23.749], [7.961, 8.443, 22.406], [2.946, 9.986, 23.862], [2.196, 7.57, 17.405], [9.888, 6.776, 18.936], [0.309, 1.274, 21.856], [5.153, 8.907, 15.958], [10.469, 10.014, 23.905], [9.797, 1.439, 23.552], [3.898, 2.97, 20.476], [0.079, 8.288, 21.753], [4.0, 9.746, 20.134], [9.564, 4.777, 23.419], [6.655, 10.371, 15.851], [0.51, 2.062, 17.778], [8.008, 5.431, 17.635], [5.67, 1.565, 18.359], [0.228, 4.998, 21.727], [3.057, 6.643, 23.79], [7.985, 4.591, 22.235], [5.359, 3.273, 17.19], [0.561, 3.102, 23.699], [8.43, 6.469, 23.88], [6.717, 10.047, 22.179], [6.524, 10.364, 20.192], [4.183, 7.239, 15.454], [5.362, 5.105, 21.726], [0.806, 4.993, 19.315], [5.525, 1.387, 21.943], [2.938, 8.3, 19.271], [4.2, 8.325, 23.3], [1.89, 3.098, 22.173], [9.941, 8.827, 19.525], [2.713, 8.352, 21.886], [1.602, 10.049, 22.256], [0.214, 5.128, 17.179], [4.252, 1.139, 23.553], [7.704, 1.065, 19.047], [7.319, 6.491, 20.354], [9.622, 8.118, 23.457], [0.37, 6.529, 23.761], [5.579, 8.272, 21.701], [2.791, 4.89, 21.946], [1.307, 3.185, 20.218], [5.778, 1.829, 24.561], [4.52, 1.141, 19.965], [5.763, 4.396, 18.902], [8.648, 3.049, 24.261], [6.926, 6.417, 22.363], [7.733, 4.625, 19.647], [8.036, 0.959, 22.831], [7.49, 2.671, 20.108], [4.32, 5.026, 23.454], [3.189, 5.873, 16.559], [9.536, 4.018, 19.169], [1.32, 9.791, 20.12], [6.849, 7.812, 15.955], [3.477, 3.103, 23.624], [2.719, 1.166, 18.755], [1.689, 6.703, 20.112], [6.454, 1.334, 13.665], [5.549, 6.855, 23.737], [2.73, 1.234, 22.032], [1.684, 6.553, 22.192], [2.206, 1.501, 16.766], [8.094, 8.974, 18.621], [6.009, 4.382, 24.241], [2.754, 4.827, 18.414], [0.83, 1.332, 19.593], [4.283, 6.891, 19.638], [4.16, 4.852, 20.016], [6.838, 2.896, 23.321], [1.239, 8.816, 16.203], [5.072, 5.083, 16.357], [9.051, 1.646, 14.51], [2.609, 9.551, 12.295], [9.457, 3.226, 16.529], [0.931, 2.007, 15.204], [1.375, 7.888, 14.671], [4.639, 8.782, 17.846], [9.619, 7.299, 16.271], [6.783, 5.844, 15.062], [0.13, 9.298, 17.757], [6.018, 3.456, 12.25], [6.083, 8.232, 19.491], [3.19, 7.268, 13.479], [7.333, 1.422, 15.204], [9.476, 0.38, 19.772], [8.361, 1.291, 17.149], [2.283, 5.398, 14.938], [9.326, 7.087, 10.601], [0.167, 5.939, 14.613], [8.555, 9.269, 16.487]]}, "structure_after_r2SCAN": {"cell_angstrom": [10.5, 10.5, 30.0], "elements": "Si Si O O Si O Si O Si Si O O O O O O Si O O Si O O Si O O O O O Si O O O O Si O O Si Si O O Si O Si Si O O Si Si O O O O O O Si O O O O O O O Si O O Si O Si Si O O Si O O O O O O Hf O Hf O O O Hf O O O O O O O Hf O O Hf O O O Hf O Hf Hf Hf Hf O Hf O Hf Hf O Hf O O O O O Hf O O Hf Hf O O Hf Hf O O O O O O O O O Hf Hf O O O Hf O Hf Hf Ti O O O Sm O O O O Sm O O Sm Sm Ti O O O O Sm Sm", "tags": "010100001110000111011110010011111110011000011100010101100011100111101110222111122111211111221222111121221221211221212112212121111211122211211112111111111111111111111", "positions_angstrom": [[4.026, 0.804, 6.408], [7.109, 4.333, 11.238], [7.85, 9.579, 5.562], [6.624, 7.568, 10.259], [6.425, 9.243, 6.32], [7.815, 1.216, 8.776], [9.622, 6.257, 6.238], [5.628, 2.714, 9.056], [6.51, 7.978, 11.847], [0.499, 0.939, 14.342], [0.276, 5.826, 12.451], [0.784, 2.546, 5.717], [5.471, 4.987, 5.769], [0.204, 5.222, 5.537], [9.85, 6.064, 7.856], [4.388, 6.682, 9.166], [6.921, 2.08, 9.749], [1.684, -0.024, 10.134], [6.724, 6.075, 7.83], [5.981, 6.416, 9.277], [10.201, 4.712, 10.062], [3.57, 4.343, 10.289], [9.731, 5.691, 11.282], [9.876, 7.841, 5.89], [8.093, 5.905, 5.728], [5.376, 9.18, 11.793], [2.8, 4.302, 5.657], [1.184, 4.244, 7.73], [9.972, 6.211, 17.429], [6.466, 1.192, 11.025], [1.753, 6.142, 9.272], [2.792, 2.178, 9.16], [7.361, 3.077, 15.957], [4.009, 3.297, 9.125], [6.186, 5.139, 10.236], [3.598, 0.368, 7.942], [8.024, 10.09, 8.686], [3.188, 5.941, 10.045], [6.072, 6.894, 12.976], [4.524, 2.376, 6.252], [1.084, 0.961, 6.021], [5.212, 10.276, 5.936], [9.383, 9.387, 6.132], [9.191, 8.605, 11.176], [8.283, 5.191, 11.943], [10.976, 10.03, 15.156], [1.238, 4.073, 6.118], [2.177, 0.593, 8.73], [4.113, 4.438, 7.909], [4.614, 9.477, 14.158], [6.049, 7.687, 5.921], [3.129, 6.61, 11.478], [2.629, 0.649, 5.54], [8.527, 9.629, 10.13], [5.915, 1.898, 12.366], [6.734, 9.429, 7.922], [9.28, 9.691, 7.737], [1.032, 0.646, 7.608], [7.876, 3.224, 10.354], [0.98, 0.826, 12.78], [4.231, 2.604, 16.345], [10.432, 10.447, 5.439], [4.257, 4.004, 6.352], [8.019, 8.487, 12.318], [9.293, 4.821, 15.068], [1.391, 10.143, 11.719], [10.612, 9.152, 11.757], [0.467, 5.274, 8.75], [4.345, 10.061, 12.691], [3.126, 10.098, 16.244], [4.452, 1.184, 12.563], [6.55, 6.152, 6.235], [6.064, 9.865, 23.733], [8.53, 8.446, 22.39], [3.514, 9.989, 23.846], [2.722, 7.563, 17.412], [10.409, 6.812, 18.897], [0.886, 1.279, 21.849], [5.534, 8.963, 15.947], [11.037, 10.016, 23.889], [10.366, 1.442, 23.536], [4.425, 2.96, 20.472], [0.645, 8.298, 21.746], [4.565, 9.747, 20.162], [10.133, 4.779, 23.404], [7.002, 10.449, 15.796], [1.063, 2.043, 17.778], [8.54, 5.43, 17.616], [6.218, 1.554, 18.368], [0.788, 5.011, 21.716], [3.625, 6.646, 23.774], [8.554, 4.594, 22.22], [5.851, 3.232, 17.21], [1.129, 3.105, 23.683], [8.998, 6.472, 23.864], [7.285, 10.05, 22.163], [7.08, 10.37, 20.195], [4.733, 7.206, 15.522], [5.936, 5.082, 21.711], [1.347, 5.015, 19.295], [6.093, 1.39, 21.928], [3.474, 8.321, 19.279], [4.769, 8.328, 23.285], [2.459, 3.101, 22.157], [10.526, 8.842, 19.494], [3.282, 8.355, 21.87], [2.17, 10.052, 22.24], [0.765, 5.17, 17.16], [4.821, 1.142, 23.537], [8.277, 1.017, 19.045], [7.907, 6.469, 20.348], [10.191, 8.121, 23.441], [0.938, 6.532, 23.745], [6.144, 8.264, 21.692], [3.359, 4.893, 21.93], [1.846, 3.206, 20.211], [6.346, 1.832, 24.545], [5.074, 1.136, 19.964], [6.317, 4.369, 18.91], [9.216, 3.052, 24.245], [7.495, 6.42, 22.347], [8.278, 4.607, 19.644], [8.604, 0.962, 22.815], [8.081, 2.644, 20.084], [4.888, 5.029, 23.439], [3.679, 5.863, 16.564], [10.082, 4.042, 19.13], [1.893, 9.783, 20.1], [7.272, 7.907, 15.982], [4.045, 3.106, 23.608], [3.287, 1.158, 18.713], [2.192, 6.732, 20.096], [6.786, 1.479, 13.636], [6.117, 6.858, 23.721], [3.299, 1.237, 22.016], [2.252, 6.556, 22.176], [2.72, 1.481, 16.725], [8.677, 9.064, 18.614], [6.577, 4.385, 24.225], [3.287, 4.814, 18.427], [1.423, 1.351, 19.58], [4.78, 6.871, 19.659], [4.72, 4.842, 20.012], [7.406, 2.899, 23.306], [1.821, 8.819, 16.2], [5.546, 5.057, 16.445], [9.457, 1.511, 14.498], [2.821, 9.564, 12.288], [9.929, 3.212, 16.551], [1.375, 2.03, 15.181], [1.911, 7.853, 14.718], [5.08, 8.812, 17.85], [10.065, 7.278, 16.219], [7.246, 5.857, 15.113], [0.702, 9.299, 17.72], [6.085, 3.526, 12.264], [6.642, 8.214, 19.424], [3.737, 7.167, 13.426], [7.718, 1.454, 15.143], [10.078, 0.404, 19.749], [8.841, 1.23, 17.131], [2.866, 5.339, 14.903], [9.462, 7.14, 10.574], [0.677, 5.879, 14.536], [9.062, 9.354, 16.406]]}, "notes_on_the_results": {"known_limit": "Where our DFT code holds a lanthanide's 4f shell in the core, it uses pslibrary's PAW files with an added f projector. That projector was set by agreement with VASP, so a repeat in VASP isn't wholly independent. "}, "run_times": ["melt and quench of 2 cells with the learned potential PET-MAD, 64 runs (165 atoms): 2,816 to 5,030 s each on 4 vCPUs (AMD EPYC, Intel Xeon).", "r²SCAN relaxation in our DFT code, 128 runs (165 atoms): 167 to 1,316 s each on 16 vCPUs (AMD EPYC, Intel Xeon).", "HSE06 single point in our DFT code, 4 runs (165 atoms): 504 to 948 s each on 16 vCPUs (AMD EPYC, Intel Xeon)."]}